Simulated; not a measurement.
{"material": "VSi2", "structure_type": "C40", "space_group": "P6_222 (180)", "method": "Plane-wave PAW DFT, on a perfect, fully ordered crystal. r²SCAN, PBEsol and RPBE each relaxed it at 0 K within its space group, and searched its primitive cell for a lower electronic or magnetic state. Each keeps its own lattice. The main method is r²SCAN, whose lattice and moments any further method takes, with no such search. Spin–orbit coupling is left out unless it's named. The linearised Boltzmann equation was solved with harmonic phonons and their couplings from density-functional perturbation theory. It leaves out thermal expansion, anharmonicity, defects, and scattering by other electrons or by spins. A mean resistivity is that of the mean conductivity. A mean free path is the Fermi surface's ρλ over the resistivity, unless it's weighted by the current.", "lab_check": "This method missed its lab check. At room temperature the main method differed from the measured phonon-limited resistivities of 10 compounds by a factor of 1.6 on average (7 too low). Studies of one compound can differ by 70%. It differed from 16 less certain values, most of which include defects' resistance, by a factor of 1.9 on average (15 too low).", "conventional_cell_by_method": {"r²SCAN": {"a_A": 4.5298, "c_A": 6.3261}, "PBEsol": {"a_A": 4.5224, "c_A": 6.3222}, "RPBE": {"a_A": 4.5919, "c_A": 6.4028}}, "primitive_cell_in_r²SCAN": {"vectors_A": [[4.5298, 0.0, 0.0], [-2.2649, 3.9229, 0.0], [0.0, 0.0, 6.3261]], "fractional_sites": [["V", 0.0, 0.5, 0.1667], ["V", 0.5, 0.5, 0.8333], ["V", 0.5, 0.0, 0.5], ["Si", 0.8373, 0.6746, 0.5], ["Si", 0.1627, 0.8373, 0.8333], ["Si", 0.6746, 0.8373, 0.1667], ["Si", 0.1627, 0.3254, 0.5], ["Si", 0.8373, 0.1627, 0.8333], ["Si", 0.3254, 0.1627, 0.1667]]}, "by_method": {"r²SCAN": {"resistivity_uohm_cm": {"295 K": {"along a": 69.7, "along c": 33.3, "mean": 51.1}, "373 K": {"along a": 92.2, "along c": 43.9, "mean": 67.5}, "673 K": {"along a": 151.0, "along c": 72.0, "mean": 111.0}}, "at_295_K": {"mean_free_path_nm": {"along a": 2.59, "along c": 4.98}, "current_weighted_mean_free_path_nm": {"along a": 3.12, "along c": 6.73}}, "on_the_0_K_Fermi_surface": {"electron_phonon_coupling": 0.415, "transport_coupling": {"along a": 0.417, "along c": 0.43}, "log_mean_phonon_meV": 33.3, "squared_plasma_energy_eV2": {"along a": 5.74, "along c": 12.4}}}, "PBEsol": {"resistivity_uohm_cm": {"295 K": {"along a": 60.5, "along c": 32.6, "mean": 47.1}, "373 K": {"along a": 79.6, "along c": 42.0, "mean": 61.3}, "673 K": {"along a": 129.0, "along c": 64.6, "mean": 96.9}}, "at_295_K": {"mean_free_path_nm": {"along a": 2.77, "along c": 4.57}, "current_weighted_mean_free_path_nm": {"along a": 3.33, "along c": 6.22}}, "on_the_0_K_Fermi_surface": {"electron_phonon_coupling": 0.376, "transport_coupling": {"along a": 0.377, "along c": 0.404}, "log_mean_phonon_meV": 33.3, "squared_plasma_energy_eV2": {"along a": 6.27, "along c": 12.0}}}, "RPBE": {"resistivity_uohm_cm": {"295 K": {"along a": 67.5, "along c": 36.0, "mean": 52.3}, "373 K": {"along a": 88.4, "along c": 46.6, "mean": 68.1}, "673 K": {"along a": 143.0, "along c": 72.8, "mean": 108.0}}, "at_295_K": {"mean_free_path_nm": {"along a": 2.62, "along c": 4.55}, "current_weighted_mean_free_path_nm": {"along a": 3.12, "along c": 6.13}}, "on_the_0_K_Fermi_surface": {"electron_phonon_coupling": 0.374, "transport_coupling": {"along a": 0.374, "along c": 0.392}, "log_mean_phonon_meV": 31.6, "squared_plasma_energy_eV2": {"along a": 5.65, "along c": 10.9}}}}, "mean_resistivity_at_295_K": {"range_across_methods_as_percent_of_their_mean": 10.0, "over_copper's_in_the_same_functional": {"r²SCAN": 30.8, "PBEsol": 29.0, "RPBE": 28.0}}, "convergence_in_r²SCAN_at_295_K": {"meshes": {"electrons": [16, 16, 10], "phonons": [4, 4, 2], "scattering": [16, 16, 12]}, "compared_with": "only a scattering mesh of half the divisions", "largest_change_of_the_resistivity_along_an_axis_percent": -0.6}, "run_times": ["r²SCAN relaxation of the crystal, with a search for lower electronic states, in the DFT code (9 atoms): 85 s on 16 vCPUs (AMD EPYC).", "PBEsol relaxation of the crystal, with a search for lower electronic states, in the DFT code (9 atoms): 28 s on 32 vCPUs (AMD EPYC).", "RPBE relaxation of the crystal, with a search for lower electronic states, in the DFT code (9 atoms): 44 s on 32 vCPUs (AMD EPYC).", "r²SCAN phonons and phonon-limited resistivity, in the DFT code, 2 runs (9 atoms): 1,168 to 1,954 s each on 32 vCPUs (Intel Xeon).", "PBEsol phonons and phonon-limited resistivity, in the DFT code, 2 runs (9 atoms): 613 to 733 s each on 32 vCPUs (AMD EPYC).", "RPBE phonons and phonon-limited resistivity, in the DFT code, 2 runs (9 atoms): 660 to 834 s each on 32 vCPUs (AMD EPYC)."]}